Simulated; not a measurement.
{"formula": "Ba3LaIrO6", "space_group": "R-3c", "property": "surface energy and band edges", "of": {"face": "(1 0 -1 1)", "termination": "half a plane of Ir, with O at 0.34 Å beneath it as cut"}, "method": {"name": "r²SCAN on a slab", "program": "dft", "known_error": "In our r²SCAN tests on ten faces, ionisation energies were 0.8 eV too low on average and up to 1.7 (MgO and ZnO), and seven faces' affinities 0.4 eV off on average and up to 1.2; the surface energy is untested."}, "notes": ["The band edges are the crystal's own, and leave out the face's states in the gap.", "The cut leaves half of one plane on each side, and a face that ends in a whole plane can have very different values.", "The cut breaks 15.5 Ba–O (2.73 to 2.84 Å), 5.8 Ir–O (2.13 Å) and 3.9 La–O (2.42 Å) bonds per nm², for the two new faces together.", "The slab is bare and stoichiometric. A learned potential (PET-OMat) chose its cut and starting positions, from which r²SCAN relaxed it, with its middle held. A reconstruction may have been missed.", "The remaining notes are on the crystal's structure and ground state.", "In our tests on compounds of Rh, Ir, Pd, Pt or Au with oxygen or a halogen, the gap in r²SCAN was typically 30 to 50% narrower than HSE06's, which may itself be too wide.", "With spin–orbit coupling a gap in r²SCAN is usually too narrow, so it needn't be nearer the real one than the gap without."], "caution": "Some of these results are doubtful; see the notes after them.", "values": {"surface_energy_J_per_m2": 1.06, "ionisation_energy_eV": 3.24, "electron_affinity_eV": 1.37, "gap_at_face_eV": 0.09, "empty_surface_states_below_conduction_bottom_eV": 1.78, "tensile_surface_stress_averaged_over_directions_N_per_m": -0.7, "outer_atoms_move_out_from_slab_middle_A": {"Ir": -0.35}}, "structure": {"cell": {"a": 10.361, "c": 11.956}, "sites": [["Ba", "18e", 0.3687, 0, 0.25], ["La", "6a", 0, 0, 0.25], ["Ir", "6b", 0, 0, 0], ["O", "36f", 0.0203, 0.174, 0.3932]], "relaxed_in": "r²SCAN", "starting_structure": "a guess, made by putting other elements into another crystal's structure, and relaxing or resizing it with learned potentials", "slab": {"atoms": 132, "thickness_A": 21.5, "surface_cell": {"a": 7.19, "b": 14.38, "gamma": 87.8}}}, "ground_state": {"method": "r²SCAN", "program": "dft", "energy_above_hull_meV_per_atom": 0, "magnetic_order": "none"}, "notes_on_the_results": {"notes": ["Relaxing forms new La–O bonds of 2.21 Å in place of severed ones.", "It moves O atoms by up to 2.0 Å, so the values are of a face that has rearranged, and may no longer end as it was cut.", "A calculation of the band edges in HSE06 failed.", "The values leave out spin–orbit coupling, which takes the crystal's gap from 1.88 to 1.75 eV, and can move both band edges."]}, "run_times": {"this_property": ["The learned potential PET-OMat, first guess at the structure, which DFT may not use (22 atoms): 9 s on 4 vCPUs (AMD EPYC).", "The learned potential PET-OMat, screening and relaxations of candidate slabs, 4 runs: from 72 s (at most 128 atoms, 1 face) to 8.8 min (at most 128 atoms, 12 faces) on 16 vCPUs (AMD EPYC), summing to 19 min.", "r²SCAN relaxation in a fixed cell, 6 runs (cell with vacuum): from 2.6 min (44 atoms, 6 k-points, 5 steps) to 75 min (132 atoms, 8 k-points, 6 steps) on 16 vCPUs (AMD EPYC), summing to 2.6 h.", "r²SCAN single point, 14 runs: from 35 s (44 atoms, 40 k-points) to 40 min (66 atoms, 64 k-points, cell with vacuum) on 16 vCPUs, summing to 80 min.", "r²SCAN single point, 5 runs: from 16 s (22 atoms, 36 k-points) to 89 s (44 atoms, 4 k-points, cell with vacuum) on 4 vCPUs, summing to 3.9 min.", "r²SCAN single point (110 atoms, 48 k-points, cell with vacuum): 23 min on 32 vCPUs (AMD EPYC).", "r²SCAN single point with band energies, 3 runs (bands at 17 k-points, cell with vacuum): from 3.0 min (66 atoms, 9 k-points) to 20 min (132 atoms, 8 k-points) on 16 vCPUs (AMD EPYC), summing to 41 min.", "r²SCAN single point with band energies, 2 runs (22 atoms, bands at 1 k-point): 14 s (3×3×3 k-mesh) and 17 s (32 k-points) on 4 vCPUs (Intel Xeon).", "HSE06 single point with band energies (22 atoms, 32 k-points, bands at 2 k-points): 2.4 min on 16 vCPUs (AMD EPYC).", "HSE06 single point (44 atoms, 4 k-points, cell with vacuum): 17 min on 16 vCPUs (Intel Xeon).", "HSE06 single point (66 atoms, 6 k-points, cell with vacuum): 66 min on 32 vCPUs (AMD EPYC).", "HSE06 single point, unfinished (88 atoms, 6 k-points, cell with vacuum): 5.0 h on 32 vCPUs (Intel Xeon).", "Together these used 291 vCPU-hours.", "These runs were for 5 cuts of its faces together."]}}